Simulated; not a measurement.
{"formula": "PbTe", "space_group": "Fm-3m", "property": "refractive index and optical absorption", "method": {"name": "r²SCAN+rVV10 by independent particles, moved to HSE06's gap, without excitons, local fields, phonons or spin–orbit coupling", "program": "dft", "known_error": "In our test on PbTe, whose gap spin–orbit coupling nearly closes, this method falsely made it a solar cell of 28% efficiency."}, "notes": ["If p, d or f levels of Pb and Te form a band edge, spin–orbit coupling mixes them, which can brighten a weak or forbidden transition, though not one that parity forbids.", "The onsets share the error of HSE06's gap. In our tests on 56 compounds of Tl, Pb or Bi, HSE06 without spin–orbit coupling missed the measured gap by 0.5 eV on average, and was usually too wide.", "The remaining notes are on the crystal's structure and ground state.", "The ground state's two gaps alone don't show whether spin–orbit coupling has inverted the bands.", "Without spin–orbit coupling, the gap in r²SCAN+rVV10 of a compound of Pb, Bi or Po can be far wider than the real one, as it is in PbTe and Bi₂Te₃.", "With spin–orbit coupling a gap in r²SCAN+rVV10 is usually too narrow, unless the bands are inverted, so it needn't be nearer the real one than the gap without."], "caution": "Some of these results are doubtful; see the notes after them.", "values": {"refractive_index_at_long_wavelengths": 4.7, "electronic_permittivity": 22.1, "refractive_index_at_589_nm": 8.19, "abbe_number": null, "onset_of_direct_absorption_at_1_per_μm_eV": 1.37, "onset_above_band_gap_eV": 0.22, "onset_of_direct_absorption_at_10_per_μm_eV": 1.67, "direct_absorption_at_589_nm_per_μm": 70, "efficiency_of_an_ideal_solar_cell_0.5_μm_thick_by_direct_absorption_percent": 27.7}, "measured": ["The measured electronic permittivity is 33, from the infrared refractive index (quoted by Egerton, thesis, 1968).", "Measured: electronic permittivity 32.8.", "Measured: electronic permittivity 32.8 (NaCl type, 300 K).", "Measured: electronic permittivity 33 (cubic).", "Measured: refractive index 5.5 (at 10600 nm, 298 K).", "Measured: refractive index 5.48 (at 18520 nm)."], "structure": {"cell": {"a": 6.492}, "sites": [["Pb", "4a", 0, 0, 0], ["Te", "4b", 0.5, 0.5, 0.5]], "relaxed_in": "r²SCAN+rVV10", "starting_structure": "a calculated one from the Materials Project"}, "ground_state": {"method": "r²SCAN+rVV10", "program": "dft", "energy_above_hull_meV_per_atom": 0, "magnetic_order": "none"}, "notes_on_the_results": {"notes": ["Spin–orbit coupling takes much of HSE06's gap, so this spectrum, which lacks it, may be far from the real one.", "Every transition is moved up by 0.13 eV, which makes the least direct gap 1.15 eV, as in HSE06. That is also its band gap.", "The transition across r²SCAN+rVV10's least direct gap, at L, is weak: its Kane energy 2|p|²/m is 0.62 eV, as a mean over polarisations. The first transition at that point whose mean Kane energy is 1 eV or more lies 0.42 eV higher.", "Up to 8 eV, the mean ε₂, smoothed, has peaks of 76 at 2.3 eV, 4.8 at 6.6 eV and 5.3 at 7.2 eV.", "Light of 589 nm lies above the direct gap, so the index there is the real part of a complex one, which we haven't tested and which can change fast with the wavelength. The index doesn't rise from 656 nm to 486, where it is 7.58 and 4.34, so it has no Abbe number.", "Sunlight (AM1.5G) offers 42.4 mA/cm² above the band gap of 1.15 eV, of which a film 500 nm thick on a mirror, with no reflection at its front, absorbs 35.3. With only the radiative loss of a perfect absorber with that gap, a film's efficiency would be 27.7%.", "Spin–orbit coupling, which is left out, narrows the least direct gap by 0.96 eV, and may move the onsets by as much. A solar cell's efficiency could be far from this one.", "Spin–orbit coupling may invert these bands, which would make this spectrum's edge false.", "The remaining notes are on the crystal's structure and ground state.", "The crystal's relaxation moved far from the starting structure.", "The crystal's relaxation began in space group Pnma with 8 atoms in the primitive cell, and ended within 0.03 Å of the higher symmetry of space group Fm-3m."]}, "run_times": {"this_property": ["HSE06 single point with band energies (2 atoms, 6×6×6 k-mesh, bands at 1 k-point): 7 s on 16 vCPUs (AMD EPYC).", "r²SCAN+rVV10 single point with independent-particle optics, 2 runs (2 atoms, 6×6×6 k-mesh): 3 s (1 k-point for the optics, 5 empty bands) and 8 s (13 empty bands) on 4 vCPUs (AMD EPYC).", "Together these used 2.6 vCPU-minutes."]}}